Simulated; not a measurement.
{"formula": "Ba2SrCr2O6", "space_group": "I4/mmm", "property": "band gap and magnetic moments under pressure", "method": {"name": "r²SCAN+U (U = 1 eV on Cr), from cells of slightly less and more volume with the shape and atoms relaxed, at 0 K", "program": "dft", "known_error": "In our tests of r²SCAN on nine mostly stiff crystals without moments, the gap's dE/d ln V was on average 1.0 eV from the measured one and its dE/dP 7 meV per GPa, though a soft crystal's error per GPa can be many times that, and those tests say nothing of a magnet's slopes."}, "notes": ["The remaining notes are on the crystal's structure and ground state.", "In our tests on oxides, the gap in r²SCAN with a U missed measured ones by 0.5 eV on average, and was about as often too wide as too narrow.", "r²SCAN+U can choose the wrong magnetic order, or give one to a crystal that really has none."], "caution": "The crystal's structure or ground state is in some doubt; see the notes after the results.", "values": {"gap_slope_with_pressure_meV_per_GPa": -36.0, "gap_slope_with_log_volume_eV": 4.04, "least_direct_gap_slope_with_log_volume_eV": 4.04, "log_moment_slope_with_log_volume": 0.13, "hydrostatic_bulk_modulus_GPa": 112}, "structure": {"cell": {"a": 3.963, "c": 20.63}, "sites": [["Ba", "4e", 0, 0, 0.1793], ["Sr", "2a", 0, 0, 0], ["Cr", "4e", 0, 0, 0.4032], ["O", "4e", 0, 0, 0.3119], ["O", "8g", 0, 0.5, 0.0813]], "relaxed_in": "r²SCAN+U (U = 1 eV on Cr)", "starting_structure": "a calculated one from the Open Quantum Materials Database"}, "ground_state": {"method": "r²SCAN+U", "program": "dft", "energy_above_hull_meV_per_atom": 18, "band_gap_eV": 0.72, "magnetic_order": "antiferromagnetic", "kind_of_order_is_decided_in_this_method": false}, "notes_on_the_results": {"notes": ["With 2% less and more volume (steps of 0.02 in ln V), and the shape and atoms relaxed, in the same magnetic order, the pressure changes by +2.37 and −2.13 GPa, which is a bulk modulus of 112 GPa. Each 1% of volume changes a by 0.26% and c by 0.47%.", "The r²SCAN+U gap changes by −82 meV when squeezed and by +79 meV when stretched, so dE/d ln V is 4.04 eV and dE/dP is −36.0 meV per GPa.", "The gap stays direct, so the least direct gap has nearly the same slope.", "The integral of the spin density's size, which is 0.57 μB per atom, changes by −0.25% when squeezed and by +0.26% when stretched, so d ln m/d ln V is 0.13.", "The remaining notes are on the crystal's structure and ground state.", "The magnetic order is undecided, since the lowest states are too close to rank with confidence.", "The gap depends on the order: in r²SCAN+U and on the same k-points, another state, with a net moment of 6.0 μB per formula unit, has a gap that is 0.46 eV narrower."]}, "run_times": {"this_property": ["r²SCAN+U relaxation in a fixed cell, 5 runs (11 atoms, 256 k-points, spin-polarised): from 13 s (2 steps) to 27 s (4 steps) on 16 vCPUs (AMD EPYC), summing to 94 s.", "r²SCAN+U single point with band energies, 3 runs (11 atoms, 256 k-points, spin-polarised): from 26 s to 30 s (both of those: bands at 26 k-points) on 4 vCPUs (AMD EPYC), summing to 83 s.", "Together these used 31 vCPU-minutes."]}}